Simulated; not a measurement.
{"formula": "Hf2GaN", "space_group": "R3m", "property": "relaxed structure and formation energy", "method": {"name": "r²SCAN", "program": "dft", "known_error": "On compounds other than oxides and halides in our tests, it missed measured formation enthalpies by 0.06 eV per atom and volumes by 1.6% on average. Its competing phases and elements may have used any of our builds. Put on one zero, their energies agreed within 0.13 meV per atom in nine of ten, but about one magnetic run in fifty ended in another state."}, "notes": ["A learned potential took the relaxation's first steps, and DFT finished it. No distortion of lower symmetry was looked for, except any that an order of spins or orbitals brings, so the crystal may be unstable against one.", "The values with spin–orbit coupling rest on a further run, with no atom moved. All the others leave it out.", "The hull is built from a list of measured and predicted phases of these elements, in the same method. Most of those were relaxed by a learned potential and then loosely by DFT, which in a few left the potential's cell as it was.", "In our tests the cohesive energies of 22 transition metals missed by 0.4 eV per atom on average, and a compound carries its elements' errors in proportion.", "The states at the Fermi level are averaged over about 0.1 eV.", "A label such as Hf1 counts that element's sites, in the structure's order.", "The formation energy is relative to hcp Hf, α-Ga and N₂ molecules."], "structure": {"cell": {"a": 3.192, "c": 20.988}, "sites": [["Hf", "3a", 0, 0, 0], ["Hf", "3a", 0, 0, 0.212], ["Ga", "3a", 0, 0, 0.4387], ["N", "3a", 0, 0, 0.6076]], "relaxed_in": "r²SCAN", "before_relaxation": {"source": "a calculated one from the Alexandria database", "space_group": "R3m", "cell": {"a": 3.208, "c": 21.08}, "sites": [["Hf", "3a", 0, 0, 0], ["Hf", "3a", 0, 0, 0.2127], ["Ga", "3a", 0, 0, 0.4391], ["N", "3a", 0, 0, 0.6076]]}}, "values": {"formation_energy_eV_per_atom": -1.194, "energy_above_hull_meV_per_atom": 67, "cohesive_energy_eV_per_atom": 6.28, "band_gap_eV": 0.0, "states_at_fermi_level_per_eV_per_atom": 0.31, "unenhanced_sommerfeld_coefficient_mJ_per_K2_per_mol_of_atoms": 0.73, "density_g_per_cm3": 11.86, "volume_Å3_per_atom": 15.43, "magnetic_order": "none", "formation_energy_with_spin_orbit_eV_per_atom": -1.194, "band_gap_with_spin_orbit_eV": 0.0, "states_at_fermi_level_with_spin_orbit_per_eV_per_atom": 0.31, "dimensions_of_bonding": 3, "is_polar": true, "nearest_neighbours_Å": {"Hf–N": 2.22, "Hf–Ga": 2.88}, "neighbours": {"Hf1": "3 N at 2.22 Å, 3 Ga at 2.88 Å and 9 Hf (3 at 3.14 and 6 at 3.19 Å)", "Hf2": "3 N at 2.26 Å, 3 Ga at 2.90 Å and 9 Hf (3 at 3.14 and 6 at 3.19 Å)", "Ga": "6 Hf (3 at 2.88 and 3 at 2.90 Å) and 6 Ga at 3.19 Å", "N": "6 Hf (3 at 2.22 and 3 at 2.26 Å) [NHf₆ octahedron]"}, "lowest_mixture_of_other_formulas": [{"formula": "HfGa", "space_group": "I4_1/amd", "share_of_atoms": 0.5, "formation_energy_eV_per_atom": -0.604, "structure_is_by_analogy": true}, {"formula": "HfN", "space_group": "P6_3/mmc", "share_of_atoms": 0.5, "formation_energy_eV_per_atom": -1.918, "structure_is_from": "OQMD"}], "energy_above_that_mixture_meV_per_atom": 67}, "notes_on_the_results": {"notes": ["Through its 3 N, each Hf shares edges with 3 Hf, and corners with 9 Hf (Hf–N–Hf 90 to 179°). That count leaves out Ga.", "Another structure of this formula, one built by analogy with a form of Ti₂GaN, in space group P6_3/mmc, lies 22 meV per atom below the crystal. That structure has a formation energy of −1.215 eV per atom and 15.4 Å³ per atom, and is listed with 8 atoms in its primitive cell. On its own mesh of k-points, that structure's gap is zero in r²SCAN.", "The HfGa in the mixture lies 29 meV per atom below a measured form, which is in space group Pbcm (COD 1522450).", "The HfN in the mixture lies 39 meV per atom below a measured form, which is in space group Fm-3m (COD 1539063).", "No lower state came from starting with parallel spins."]}, "run_times": {"relaxation_and_ground_state": ["The learned potential PET-MAD, first guess at the structure, which DFT may not use (4 atoms): 9 s on 4 vCPUs (Intel Xeon).", "r²SCAN single point, 4 runs (4 atoms): from 8 s (578 k-points, light settings) to 16 s (196 k-points, spin-polarised) on 4 vCPUs (AMD EPYC), summing to 46 s.", "r²SCAN relaxation (4 atoms, 722 k-points, 5 steps): 17 s on 4 vCPUs (AMD EPYC).", "r²SCAN relaxation (4 atoms, 4,096 k-points, 4 steps): 17 s on 16 vCPUs (AMD EPYC).", "r²SCAN single point with band energies (4 atoms, 784 k-points, bands at 391 k-points): 24 s on 4 vCPUs (AMD EPYC).", "r²SCAN single point with density of states (4 atoms, 2,700 k-points): 26 s on 4 vCPUs (AMD EPYC).", "r²SCAN+SOC single point with density of states (4 atoms, 2,700 k-points): 34 s on 16 vCPUs (AMD EPYC).", "Together these used 22 vCPU-minutes."]}}